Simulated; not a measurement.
{"formula": "CsKTl2Cl4", "space_group": "P2/m", "property": "relaxed structure and formation energy", "method": {"name": "r²SCAN+rVV10", "program": "our DFT code"}, "notes": ["A learned potential took the relaxation's first steps, and DFT finished it. No distortion of lower symmetry was looked for, except any that an order of spins or orbitals brings, so the crystal may be unstable against one.", "The values with spin–orbit coupling rest on a further run, with no atom moved. All the others leave it out. In our tests on six compounds, our DFT code and VASP differed by 0.01 eV per atom on average in the coupling's effect on the formation energy.", "The hull is built from a list of measured and predicted phases of these elements, in the same method. Most of those were relaxed by a learned potential and then loosely by DFT, which in a few left the potential's cell as it was.", "Without spin–orbit coupling, which lowers free atoms of Tl, Pb, Bi and Po, the cohesive energy is too high.", "A label such as Tl1 counts that element's sites, in the structure's order.", "The formation energy is relative to bcc Cs, bcc K, hcp Tl and Cl₂ molecules.", "Our list of phases has no other structure of this formula, so none was compared.", "Without spin–orbit coupling, the gap in r²SCAN+rVV10 of a halide of Tl or Pb is typically about 10% too narrow.", "With spin–orbit coupling a gap in r²SCAN+rVV10 is usually too narrow, so it needn't be nearer the real one than the gap without."], "values": {"formation_energy_eV_per_atom": -1.716, "energy_above_hull_meV_per_atom": 49, "cohesive_energy_eV_per_atom": 3.17, "band_gap_eV": 3.51, "gap_is_direct": false, "least_direct_gap_eV": 3.64, "density_g_per_cm3": 4.39, "volume_Å3_per_atom": 34.16, "magnetic_order": "none", "formation_energy_with_spin_orbit_eV_per_atom": -1.671, "band_gap_with_spin_orbit_eV": 3.3, "least_direct_gap_with_spin_orbit_eV": 3.43, "dimensions_of_bonding": 3, "is_polar": false, "nearest_neighbours_Å": {"Tl–Cl": 3.15, "K–Cl": 3.2, "Cs–Cl": 3.33}, "neighbours": {"Cs": "6 Cl (2 at 3.33 and 4 at 3.34 Å) [CsCl₆ octahedron, angles 87 to 93°]", "K": "6 Cl (2 at 3.20 and 4 at 3.21 Å) [KCl₆ octahedron]", "Tl1": "6 Cl (4 at 3.28 and 2 at 3.29 Å) [TlCl₆ octahedron, angles 86 to 94°]", "Tl2": "6 Cl (4 at 3.15 and 2 at 3.16 Å) [TlCl₆ octahedron, angles 87 to 93°]", "Cl1": "3 Tl (1 at 3.16 and 2 at 3.28 Å), 2 K at 3.21 Å and 1 Cs at 3.33 Å", "Cl2": "3 Tl (2 at 3.15 and 1 at 3.29 Å), 1 K at 3.20 Å and 2 Cs at 3.34 Å"}, "lowest_mixture_of_other_formulas": [{"formula": "TlCl", "space_group": "Pm-3m", "share_of_atoms": 0.5, "formation_energy_eV_per_atom": -1.214, "structure_is_from": "the Materials Project"}, {"formula": "CsCl", "space_group": "Pm-3m", "share_of_atoms": 0.25, "formation_energy_eV_per_atom": -2.341, "structure_is_from": "the Materials Project"}, {"formula": "KCl", "space_group": "Fm-3m", "share_of_atoms": 0.25, "formation_energy_eV_per_atom": -2.288, "structure_is_from": "the Materials Project"}], "energy_above_that_mixture_meV_per_atom": 49}, "structure": {"cell": {"a": 7.915, "b": 4.579, "c": 7.992, "beta": 109.39}, "sites": [["Cs", "1a", 0, 0, 0], ["K", "1f", 0, 0.5, 0.5], ["Tl", "1e", 0.5, 0.5, 0], ["Tl", "1g", 0.5, 0, 0.5], ["Cl", "2m", 0.2512, 0, 0.7379], ["Cl", "2n", 0.261, 0.5, 0.2676]], "relaxed_in": "r²SCAN+rVV10", "before_relaxation": {"source": "a calculated one from the Alexandria database", "space_group": "P2/m", "cell": {"a": 8.097, "b": 4.696, "c": 8.138, "beta": 109.6}, "sites": [["Cs", "1a", 0, 0, 0], ["K", "1f", 0, 0.5, 0.5], ["Tl", "1e", 0.5, 0.5, 0], ["Tl", "1g", 0.5, 0, 0.5], ["Cl", "2m", 0.2513, 0, 0.7393], ["Cl", "2n", 0.2604, 0.5, 0.2657]]}}, "notes_on_the_results": {"notes": ["Through its 6 Cl, each Tl shares edges with 6 Tl. That count leaves out Cs and K.", "No moments survive from a start with parallel spins.", "The band gap is indirect, from the zone-boundary point k = (0, 0.5, 0.5) to the zone-boundary point k = (0.5, 0, 0). The least direct gap lies at the zone-boundary point k = (0.5, 0, 0). Here k is in the reciprocal axes of the conventional cell."], "on_the_method": {"known_error": "On compounds with a large volume per atom in our tests, it missed measured formation enthalpies by 0.06 eV per atom and volumes by 1.7% on average. Its competing phases and elements may have used any of our builds. Put on one zero, their energies agreed within 0.13 meV per atom in nine of ten, but about one magnetic run in fifty ended in another state."}}, "run_times": {"relaxation_and_ground_state": ["The learned potential PET-MAD, first guess at the structure, which DFT may not use (8 atoms): 14 s on 4 vCPUs (AMD EPYC).", "Our DFT code, r²SCAN+rVV10 single point, 2 runs (8 atoms, 32 k-points): 12 s and 15 s (spin-polarised) on 4 vCPUs (Intel Xeon).", "Our DFT code, r²SCAN+rVV10 relaxation (8 atoms, 32 k-points, 5 steps): 26 s on 4 vCPUs (Intel Xeon).", "Our DFT code, r²SCAN+rVV10 relaxation (8 atoms, 128 k-points, 2 steps): 7 s on 16 vCPUs (Intel Xeon).", "Our DFT code, r²SCAN+rVV10 single point with band energies (8 atoms, 32 k-points, bands at 100 k-points): 15 s on 16 vCPUs (Intel Xeon).", "Our DFT code, r²SCAN+rVV10 single point with band energies (8 atoms, 32 k-points, bands at 53 k-points): 13 s on 4 vCPUs (Intel Xeon).", "Our DFT code, r²SCAN+rVV10+SOC single point with band energies, 2 runs (8 atoms, 32 k-points): 5 s (with a search for the band edges over many further k-points) and 9 s (bands at 12 k-points) on 16 vCPUs.", "Together these used 15 vCPU-minutes."]}}